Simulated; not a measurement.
{"material": "P6/mmm YCu₅(0001) on P-3m1 PtSe₂(0001)", "family": "joints between two conductors", "design": {"substrate": "PtSe2", "film": "YCu5", "fit": 1}, "method": "One abrupt interface between two stoichiometric slabs in vacuum, at 0 K, with the film strained to the substrate. Indices are on the axes of each space group's standard setting. Each crystal was relaxed beforehand in r²SCAN+rVV10 in VASP. The learned potential PET-MAD ranked its faces and endings, and with D3 chose the arrangement, and but for magnetic metals and some other magnets set the film's thinning and inner displacements and each slab's far face, which DFT holds as they are. r²SCAN+rVV10 in our DFT code (PAW, 480 eV, dipole correction) relaxed up to 6 Å on each side of the interface, and the same atoms of each slab alone, for up to three pairs of endings. The values are those of the pair with the highest work of separation less the cost of its two cuts, which is the potential's less what the bare slabs gain in DFT.", "check_against_measurements": {"summary": "The works were compared with published values for 30 pairs. The 6 pairs of solid elements, whose values rest on estimated surface energies, were 0.27 J/m² off (root mean square), but the 24 of a metal on a carbide, nitride or boride, mostly measured as liquid drops and then raised by 28% (the median by which the solid metals' calculated surface energies exceed their liquids' measured surface tensions), were 1.3 J/m² too high on average, and their differences hardly beat predicting none (1.15 against 1.26 J/m²). The work functions of 41 faces, nearly all of elements, were 0.31 eV off, and 0.11 eV too low on average. Works between other compounds, and the distance, are unchecked. About a fifth of the library was added after this comparison: most of its magnets, ordered alloys and semimetals, every crystal of over 24 atoms, and those with Pr, Nd or a noble gas.", "properties": {"work of separation": {"bar": "missed, with an error in a change of 1.18 J/m², against a bar of 0.45 and 1.44 for predicting no change", "least_change_taken_as_resolved": "1.45 J/m²"}, "contact potential": {"bar": "missed, with an error in a change of 0.41 eV, against a bar of 0.30 and 0.82 for predicting no change", "least_change_taken_as_resolved": "0.45 eV"}}}, "warnings": ["Nothing tests how far the two crystals would react in time, or whether this interface could be grown. Other faces, endings or oxygen contents can give very different values."], "caution": "Some of these results are doubtful; see the notes after them.", "substrate": {"formula": "PtSe2", "space_group": "P-3m1", "lattice_lengths_A": [3.73, 3.73, 5.346], "face": "(0001)", "cells_in_the_ending": 1, "outer_planes_before_relaxing": "Se, Pt at 1.3 Å, Se at 2.6 Å", "on_the_relaxed_bare_face": "each element's outermost atom lies at a depth of 0.0 Å for Se and 1.3 Å for Pt", "bare_work_function_eV": 4.95}, "film": {"formula": "YCu5", "space_group": "P6/mmm", "lattice_lengths_A": [4.995, 4.995, 4.01], "face": "(0001)", "cells_in_the_ending": 1, "outer_planes_before_relaxing": "YCu₂, Cu₃ at 2.0 Å", "on_the_relaxed_bare_face": "each element's outermost atom lies at a depth of 0.0 Å for Cu and 0.1 Å for Y", "note": "The lattice lengths are the unstrained crystal's, and the bare levels the strained film's.", "bare_work_function_eV": 4.13}, "fit": "4 cells of YCu₅(0001) on 7 of PtSe₂(0001), with [2-1-10] along [5-4-10], in 84.4 Å² and 135 atoms; the film is strained by −1.2% and −1.2% in the plane and +1.1% along its normal", "values": {"work_of_separation_J_per_m2": 1.54, "shortest_distance_across_A": 2.32, "contact_potential_eV": -0.82}, "standard_errors": {"contact_potential_eV": 0.17}, "definitions": {"work_of_separation_J_per_m2": "The energy to part the interface into two relaxed slabs, with the film still strained.", "shortest_distance_across_A": "The shortest distance between an atom of the substrate and one of the film.", "contact_potential_eV": "The film's work function less the substrate's, on the bare faces that join.", "standard_errors": "Rough allowances for tied endings, a field in a slab, charge in r²SCAN's bands or a semimetal's gap on the k-mesh. They aren't statistical, and leave out the method's own error."}, "search": ["the learned potential PET-MAD, with D3's dispersion, relaxed 32 placings of 2 pairs of endings, and has a work of separation of 1.85 J/m² for this one", "PtSe₂ ends, before relaxing and in one cell of its face, in Se, Pt at 1.3 Å, Se at 2.6 Å", "YCu₅ ends, before relaxing and in one cell of its face, in YCu₂, Cu₃ at 2.0 Å"], "other_endings": ["in the same DFT with YCu₅ ending in Cu₃, YCu₂ at 2.0 Å, which ranks 0.22 J/m² behind: contact potential −0.33 eV and work of separation 1.34 J/m², with a bare work function of 4.62 eV for YCu₅ and Cu–Se nearest across (its joined cell's furthest atom, of Se, moved 0.96 Å; less sure, for the start of a reaction or of mixing)"], "bonding": "shortest distance across 2.32 Å (Cu–Se, the film's atom first); contacts within 1.17 times their covalent radii and 0.7 Å of both atoms' shortest: Cu–Se 13.0 per nm² at 2.32–2.91 Å, Y–Se 7.1 per nm² at 2.82–3.03 Å, Y–Pt 1.2 per nm² at 3.38 Å", "structure": {"cell_A": [[-1.865, 9.692, 0.0], [-7.461, -6.461, 0.0], [0.0, 0.0, 38.4]], "symbols": "Se Pt Se Se Pt Se Se Pt Se Se Pt Se Se Pt Se Se Pt Se Se Pt Se Se Pt Se Se Pt Se Se Pt Se Se Pt Se Se Pt Se Se Pt Se Se Pt Se Se Pt Se Se Pt Se Se Pt Se Se Pt Se Se Pt Se Se Pt Se Se Pt Se Cu Cu Cu Y Cu Cu Cu Cu Cu Y Cu Cu Cu Cu Cu Y Cu Cu Cu Cu Cu Y Cu Cu Cu Cu Cu Y Cu Cu Cu Cu Cu Y Cu Cu Cu Cu Cu Y Cu Cu Cu Cu Cu Y Cu Cu Cu Cu Cu Y Cu Cu Cu Cu Cu Y Cu Cu Cu Cu Cu Y Cu Cu Cu Cu Cu Y Cu Cu", "substrate_atoms": 63, "positions_from_the_learned_potential_A": [[-3.72, -2.15, 6.55], [-5.59, -3.23, 7.86], [-5.59, -1.08, 9.15], [-3.73, -2.15, 11.85], [-5.6, -3.23, 13.15], [-5.6, -1.08, 14.45], [-3.71, -2.18, 17.01], [-5.61, -3.25, 18.3], [-5.58, -1.08, 19.58], [-5.59, 1.08, 6.55], [-7.46, -0.0, 7.86], [-7.46, 2.15, 9.15], [-5.6, 1.08, 11.85], [-7.46, -0.0, 13.15], [-7.46, 2.15, 14.45], [-5.57, 1.1, 17.0], [-7.46, 0.02, 18.3], [-7.37, 2.15, 19.76], [-1.86, 1.08, 6.55], [-3.72, -0.0, 7.86], [-3.73, 2.15, 9.15], [-1.87, 1.08, 11.85], [-3.73, -0.0, 13.15], [-3.73, 2.15, 14.45], [-1.8, 1.03, 17.05], [-3.69, -0.0, 18.29], [-3.67, 2.16, 19.64], [-3.72, 4.31, 6.55], [-5.59, 3.23, 7.86], [-5.59, 5.38, 9.15], [-3.73, 4.31, 11.85], [-5.6, 3.23, 13.15], [-5.6, 5.38, 14.45], [-3.73, 4.3, 16.96], [-5.56, 3.21, 18.29], [-5.63, 5.33, 19.66], [-7.46, 4.31, 6.55], [-9.32, 3.23, 7.86], [-7.46, -4.31, 9.15], [-7.46, 4.31, 11.85], [0.0, 0.0, 13.15], [-7.46, -4.31, 14.45], [-7.51, 4.28, 17.06], [-9.32, 3.22, 18.45], [-7.51, -4.24, 19.81], [-7.46, -2.15, 6.55], [-1.86, 3.23, 7.86], [-1.86, 5.38, 9.15], [-7.46, -2.15, 11.85], [-1.87, 3.23, 13.15], [-1.87, 5.38, 14.45], [-7.48, -2.15, 17.01], [-1.86, 3.25, 18.28], [-1.91, 5.41, 19.66], [-1.86, 7.54, 6.55], [-3.72, 6.46, 7.86], [-1.86, -1.08, 9.15], [-1.87, 7.54, 11.85], [-3.73, 6.46, 13.15], [-1.87, -1.08, 14.45], [-1.86, 7.58, 17.05], [-3.75, 6.44, 18.29], [-1.88, -1.15, 19.8], [-8.76, 0.85, 31.84], [-2.24, 0.86, 31.84], [-3.63, 8.12, 31.85], [-5.49, 6.51, 29.96], [-2.69, -0.49, 29.88], [-2.7, 7.05, 29.88], [-8.76, 0.85, 27.88], [-2.23, 0.85, 27.88], [-3.63, 8.12, 27.88], [-5.48, 6.51, 25.96], [-2.69, -0.48, 25.86], [-2.69, 7.04, 25.86], [-8.77, 0.86, 23.83], [-2.21, 0.86, 23.84], [-3.59, 8.13, 23.84], [-5.44, 6.56, 22.15], [-2.77, -0.41, 21.86], [-2.61, 6.97, 21.75], [-7.83, -4.0, 31.84], [-3.17, 5.7, 31.84], [-2.7, 3.28, 31.85], [-4.56, 1.66, 29.96], [-3.62, 4.35, 29.88], [-1.76, 2.2, 29.88], [-7.82, -3.99, 27.88], [-3.16, 5.7, 27.88], [-2.7, 3.28, 27.88], [-4.57, 1.66, 25.98], [-3.63, 4.35, 25.84], [-1.77, 2.2, 25.85], [-7.83, -4.03, 23.83], [-3.15, 5.7, 23.83], [-2.7, 3.27, 23.82], [-4.64, 1.69, 22.2], [-3.61, 4.35, 21.75], [-1.89, 2.15, 21.74], [-5.03, 4.08, 31.84], [-5.97, -2.37, 31.84], [-7.36, 4.89, 31.85], [-9.22, 3.28, 29.96], [-6.42, -3.72, 29.88], [-6.43, 3.82, 29.88], [-5.03, 4.08, 27.88], [-5.96, -2.38, 27.88], [-7.36, 4.89, 27.88], [-9.22, 3.28, 25.89], [-6.42, -3.73, 25.86], [-6.42, 3.83, 25.85], [-5.03, 4.1, 23.83], [-5.95, -2.39, 23.87], [-7.36, 4.89, 23.83], [-9.25, 3.27, 21.78], [-6.34, -3.72, 21.84], [-6.43, 3.93, 21.74], [-4.1, -0.77, 31.84], [-6.9, 2.47, 31.84], [-6.43, 0.05, 31.85], [-8.29, -1.57, 29.96], [-7.36, 1.12, 29.88], [-5.49, -1.03, 29.88], [-4.09, -0.76, 27.88], [-6.89, 2.47, 27.88], [-6.43, 0.05, 27.88], [-8.29, -1.58, 25.97], [-7.37, 1.13, 25.85], [-5.5, -1.03, 25.87], [-4.1, -0.74, 23.88], [-6.94, 2.51, 23.84], [-6.45, 0.04, 23.88], [-8.26, -1.64, 22.15], [-7.4, 1.06, 21.86], [-5.49, -1.02, 21.88]], "relaxed_positions_A": [[-3.72, -2.15, 6.55], [-5.59, -3.23, 7.86], [-5.59, -1.08, 9.15], [-3.73, -2.15, 11.85], [-5.6, -3.23, 13.15], [-5.6, -1.08, 14.45], [-3.7, -2.2, 16.98], [-5.61, -3.25, 18.24], [-5.59, -1.09, 19.55], [-5.59, 1.08, 6.55], [-7.46, -0.0, 7.86], [-7.46, 2.15, 9.15], [-5.6, 1.08, 11.85], [-7.46, 0.0, 13.15], [-7.46, 2.15, 14.45], [-5.58, 1.09, 16.98], [-7.47, 0.01, 18.26], [-7.38, 2.13, 19.74], [-1.86, 1.08, 6.55], [-3.72, -0.0, 7.86], [-3.73, 2.15, 9.15], [-1.87, 1.08, 11.85], [-3.73, 0.0, 13.15], [-3.73, 2.15, 14.45], [-1.82, 1.04, 17.02], [-3.7, -0.02, 18.24], [-3.7, 2.14, 19.62], [-3.72, 4.31, 6.55], [-5.59, 3.23, 7.86], [-5.59, 5.38, 9.15], [-3.73, 4.31, 11.85], [-5.6, 3.23, 13.15], [-5.6, 5.38, 14.45], [-3.73, 4.31, 16.93], [-5.57, 3.22, 18.25], [-5.63, 5.33, 19.64], [-7.46, 4.31, 6.55], [-9.32, 3.23, 7.86], [-7.46, -4.31, 9.15], [-7.46, 4.31, 11.85], [0.0, 0.0, 13.15], [-7.46, -4.31, 14.45], [-7.51, 4.27, 17.02], [-9.32, 3.23, 18.38], [-7.52, -4.23, 19.79], [-7.46, -2.15, 6.55], [-1.86, 3.23, 7.86], [-1.86, 5.38, 9.15], [-7.46, -2.15, 11.85], [-1.87, 3.23, 13.15], [-1.87, 5.38, 14.45], [-7.5, -2.16, 16.99], [-1.89, 3.24, 18.26], [-1.92, 5.4, 19.67], [-1.86, 7.54, 6.55], [-3.72, 6.46, 7.86], [-1.86, -1.08, 9.15], [-1.87, 7.54, 11.85], [-3.73, 6.46, 13.15], [-1.87, -1.08, 14.45], [-1.86, 7.58, 17.03], [-3.74, 6.43, 18.26], [-1.89, -1.15, 19.78], [-8.77, 0.85, 31.9], [-2.24, 0.86, 31.9], [-3.64, 8.13, 31.91], [-5.5, 6.51, 30.02], [-2.7, -0.49, 29.94], [-2.7, 7.05, 29.94], [-8.76, 0.86, 27.94], [-2.24, 0.86, 27.94], [-3.64, 8.13, 27.94], [-5.5, 6.5, 25.99], [-2.7, -0.5, 25.9], [-2.71, 7.04, 25.9], [-8.77, 0.89, 23.88], [-2.21, 0.84, 23.88], [-3.6, 8.13, 23.86], [-5.46, 6.56, 22.17], [-2.76, -0.4, 21.86], [-2.59, 6.98, 21.77], [-7.83, -3.99, 31.9], [-3.18, 5.7, 31.9], [-2.71, 3.28, 31.91], [-4.57, 1.66, 30.02], [-3.63, 4.36, 29.94], [-1.77, 2.2, 29.94], [-7.83, -3.99, 27.94], [-3.17, 5.7, 27.94], [-2.7, 3.28, 27.94], [-4.56, 1.66, 26.02], [-3.63, 4.36, 25.88], [-1.77, 2.21, 25.9], [-7.84, -4.03, 23.86], [-3.16, 5.71, 23.87], [-2.7, 3.27, 23.86], [-4.63, 1.69, 22.25], [-3.62, 4.35, 21.79], [-1.88, 2.14, 21.76], [-5.04, 4.08, 31.9], [-5.97, -2.37, 31.9], [-7.37, 4.89, 31.91], [-9.23, 3.28, 30.02], [-6.43, -3.72, 29.94], [-6.43, 3.82, 29.94], [-5.03, 4.09, 27.94], [-5.97, -2.37, 27.94], [-7.37, 4.89, 27.94], [-9.23, 3.28, 25.92], [-6.44, -3.71, 25.9], [-6.43, 3.81, 25.9], [-5.05, 4.11, 23.86], [-5.96, -2.39, 23.89], [-7.39, 4.88, 23.88], [-9.25, 3.26, 21.76], [-6.35, -3.74, 21.84], [-6.44, 3.95, 21.76], [-4.1, -0.76, 31.9], [-6.91, 2.47, 31.9], [-6.44, 0.05, 31.91], [-8.3, -1.57, 30.02], [-7.36, 1.13, 29.94], [-5.5, -1.03, 29.94], [-4.1, -0.76, 27.94], [-6.9, 2.47, 27.94], [-6.43, 0.05, 27.94], [-8.3, -1.56, 26.0], [-7.36, 1.13, 25.9], [-5.5, -1.03, 25.9], [-4.1, -0.76, 23.9], [-6.94, 2.51, 23.86], [-6.45, 0.05, 23.9], [-8.28, -1.62, 22.2], [-7.4, 1.06, 21.86], [-5.51, -1.01, 21.87]], "largest_force_eV_per_A": 0.015}, "notes_on_the_results": {"warnings": ["PtSe₂ has few states at its Fermi level, which its faces, strain or doping can therefore move, and it's calculated without spin–orbit coupling. On this k-mesh its slab shows a gap of 0.35 eV, within which that level is unsure, and the standard errors allow half of it.", "The calculated cell of PtSe₂ differs in shape from its measured one by over 5%, so the fit and the strains may not be the real crystal's."]}, "run_times": ["structure search with the learned potential PET-MAD and D3 (135 atoms): 202 s on 16 vCPUs (AMD EPYC).", "r²SCAN+rVV10 relaxation of a slab in our DFT code, 5 runs (63 to 135 atoms): 45 to 306 s each on 16 vCPUs (AMD EPYC).", "r²SCAN+rVV10 single point of a slab in our DFT code, 2 runs (135 atoms): 509 to 691 s each on 60 vCPUs (Intel Xeon).", "r²SCAN+rVV10 single point of a slab in our DFT code, 3 runs (63 to 72 atoms): 204 to 304 s each on 16 vCPUs (AMD EPYC, Intel Xeon)."]}